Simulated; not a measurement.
{"formula": "CuGaGeTe4", "space_group": "I-4", "property": "surface energy and band edges", "of": {"face": "(0 0 1)", "terminations": ["Ga, with 2 Te at 1.38 Å beneath it as cut", "2 Te, with CuGe at 1.54 Å beneath it as cut"]}, "method": {"name": "r²SCAN+rVV10 on a slab, with HSE06 for the band edges that are marked so", "program": "dft", "known_error": "In our tests on ten faces, ionisation energies were on average 0.4 eV off in HSE06 and 0.8 in r²SCAN, and up to 1.1 and 1.7 too low (MgO), and seven faces' affinities 0.3 and 0.4 eV off on average, and up to 0.9 and 1.2; the surface energy is untested."}, "notes": ["The band edges given are the crystal's own.", "The surface stress is rough: in our test on one face of a metal, it went from 0.8 to 1.9 N/m with the mesh and the thickness.", "The cut breaks 5.8 Ga–Te (2.64 Å) bonds per nm², for the two new faces together.", "The slab's two sides differ, so its energy and stress are their means, and any pair of numbers is in the order of the terminations.", "The slab is bare and stoichiometric. A learned potential (PET-OMat) chose its cut and starting positions, from which r²SCAN+rVV10 relaxed it, with its middle held. A reconstruction may have been missed.", "The remaining notes are on the crystal's structure and ground state.", "r²SCAN+rVV10 puts Cu's and Ag's filled d levels too high, so such a compound's gap is typically 0.6 to 1.1 eV too narrow, and can close.", "With spin–orbit coupling a gap in r²SCAN+rVV10 is usually too narrow, so it needn't be nearer the real one than the gap without."], "caution": "Some of these results are doubtful; see the notes after them.", "values": {"mean_surface_energy_J_per_m2": 0.68, "ionisation_energy_eV": [4.85, 5.06], "electron_affinity_eV": [4.48, 4.69], "ionisation_energy_hse06_eV": [5.07, 5.25], "electron_affinity_hse06_eV": [4.29, 4.46], "work_function_eV": [4.56, 4.78], "mean_tensile_surface_stress_averaged_over_directions_N_per_m": 0.7, "outer_atoms_move_out_from_slab_middle_A": [{"Ga": -1.07}, {"Te": -0.08}]}, "structure": {"cell": {"a": 5.891, "c": 11.668}, "sites": [["Cu", "2a", 0, 0, 0], ["Ga", "2c", 0, 0.5, 0.25], ["Ge", "2b", 0, 0, 0.5], ["Te", "8g", 0.2271, 0.2667, 0.868]], "relaxed_in": "r²SCAN+rVV10", "starting_structure": "a calculated one, made by putting other elements into a structure from the Materials Project or the Crystallography Open Database and relaxing it with the learned potential PET-OMat", "slab": {"atoms": 28, "thickness_A": 23.3, "surface_cell": {"a": 5.89, "b": 5.89, "gamma": 90.0}}}, "ground_state": {"method": "r²SCAN+rVV10", "program": "dft", "energy_above_hull_meV_per_atom": 0, "magnetic_order": "none"}, "notes_on_the_results": {"notes": ["Relaxing forms new Cu–Ga bonds of 2.59 Å.", "It moves Ga atoms by up to 2.0 Å, so the values are of a face that has rearranged, and may no longer end as it was cut.", "The slab has no gap, because its faces have states of their own or charge passes between them. Moments or a larger reconstruction could open a gap and lower the energy.", "HSE06 was run on a mesh that is coarse for a slab with no gap, so its band edges are less sure.", "The values leave out spin–orbit coupling, which takes the crystal's gap from 0.37 to 0.16 eV, and can move both band edges.", "Another cut of this face gives 0.72 J/m², as the mean of its two sides."]}, "run_times": {"this_property": ["The learned potential PET-OMat, first guess at the structure, which DFT may not use (7 atoms): 8 s on 4 vCPUs (Intel Xeon).", "The learned potential PET-OMat, screening and relaxations of candidate slabs, 3 runs (at most 128 atoms): from 55 s (1 face) to 3.5 min (14 faces) on 16 vCPUs, summing to 5.6 min.", "r²SCAN+rVV10 relaxation in a fixed cell, 11 runs (cell with vacuum): from 20 s (21 atoms, 16 k-points, 6 steps) to 15 min (56 atoms, 28 k-points, 8 steps) on 16 vCPUs, summing to 29 min.", "r²SCAN+rVV10 single point, 24 runs: from 9 s (21 atoms, 16 k-points, cell with vacuum) to 7.6 min (56 atoms, 50 k-points, cell with vacuum) on 16 vCPUs, summing to 37 min.", "r²SCAN+rVV10 single point, 3 runs (7 atoms): from 26 s (180 k-points) to 29 s (150 k-points) on 4 vCPUs (Intel Xeon), summing to 83 s.", "r²SCAN+rVV10 single point with band energies (42 atoms, 15 k-points, bands at 18 k-points, cell with vacuum): 3.0 min on 16 vCPUs (Intel Xeon).", "r²SCAN+rVV10 single point with band energies, 2 runs (7 atoms, bands at 1 k-point): 9 s (75 k-points) and 12 s (5×5×5 k-mesh) on 4 vCPUs (Intel Xeon).", "HSE06 single point with band energies (7 atoms, 75 k-points, bands at 3 k-points): 31 s on 16 vCPUs (AMD EPYC).", "HSE06 single point (7 atoms, 75 k-points): 52 s on 16 vCPUs (AMD EPYC).", "HSE06 single point, 4 runs (cell with vacuum): from 83 s (21 atoms, 12 k-points) to 25 min (42 atoms, 8 k-points) on 16 vCPUs, summing to 30 min.", "Together these used 29 vCPU-hours.", "These runs were for 5 cuts of its faces together."]}}